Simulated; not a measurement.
{"film": "amorphous In–Zn oxide (In:Zn = 1:1)", "defect": "an oxygen vacancy", "method": "Plane-wave PAW DFT in VASP 6.6.1, with the potentials In_d, Ga_d_GW, Zn, O and H, at 450 eV, in a periodic amorphous cell of about 72 metal atoms, made self-consistent at the one k-point (¼, ¼, ¼). Each run begins with a rough one in PBEsol, which in a charged cell gives a BRMIX warning, as it starts from neutral atoms. Every run is a single point at a structure that r²SCAN relaxed in our DFT code, in a cell that a learned potential had quenched. A defect's structure is a minimum from a search about one site. It needn't be the lowest there, nor its charge the stable one. The cell has one defect for about 100 O, and a uniform background cancels any charge. Its O are matched to the perfect film's by the least movement, which also names any vacant site, and a distance from the defect is from the nearest of that site and its H. r²SCAN and LAK are meta-GGAs, and HSE06 is a screened hybrid. A quadrupole coupling, as NMR sees it, is C_Q = eQV_zz/h, where V_zz is the largest principal value in size of the electric field gradient at the nucleus, with the atoms at rest and no spin. η is that tensor's asymmetry, from 0 to 1, and near 1 the sign of C_Q means little. Q is 2.85783 for ²H, −25.58 for ¹⁷O, 772 for ¹¹⁵In, 107 for ⁷¹Ga and 122 for ⁶⁷Zn, in mb (Pyykkö, Mol. Phys. 116, 1328, 2018), the last good to 8%. The cores are frozen, so their polarisation is left out. The atoms described are any H, any hydroxyl's O, the nearest metal to any H on metal and, where electrons are trapped, the nearby metal or pair of metals whose spheres gain most s electrons in r²SCAN. Beside an H, those must also match the metals that hold the electrons in our DFT code. If that leaves no O or no metal, the most changed one is added, which is that within 4 Å whose 1s level the defect moves most, up or down. In, Ga and Zn count as bonded to O within 2.65, 2.35 and 2.5 Å, and to H within 2.45, 2.2 and 2.25, and H to O within 1.3.", "film's_making": "The film is modelled by 7 cubic, periodic and stoichiometric cells of 162 atoms, with no surface and no hydrogen of their own. A learned potential cooled each from a melt, at 10 K/ps from 1,900 to 700 K, at no pressure. 5 more of this film's cells were dropped for beginning to crystallise. r²SCAN relaxed the cells to zero pressure, though a cube keeps a shear stress of about 1 GPa, and aged them: it put a vacancy (neutral, and +2) or a proton at each O, or a hydride beside each metal atom, relaxed, undid that and relaxed again, and kept any form that was over 0.04 eV lower with no O–O or metal–metal bond. A wider search can still find lower ones. A sputtered or ALD film isn't made so, and its structure may differ.", "known_errors": "Against PySCF's r²SCAN with all electrons in 11 small molecules, the gradients at In, Ga and Zn were on average 10 to 12% too small with the usual potentials, and 2 to 4% with semicore ones, which free the next s and p shells. With either they were about 4% too small at O, and 3% too large at H. In four cells of amorphous InGaZnO₄, semicore potentials raised In's by 10%, Ga's by 9% and Zn's by 4%. No value here is corrected for that. In five defects' cells with the usual potentials, a cutoff of 600 eV or four k-points moved an element's in r²SCAN by under 1% on average. No larger cell was tried, and no second code has repeated a film.", "lab_check": "Against seven measured couplings of Zn, Ga and O in crystalline oxides and hydroxides, r²SCAN's median miss was 20%, which misses our bar of 15%, LAK's 20% and HSE06's 18%. r²SCAN's were 20 to 26% too small at three Ga, 43% at the one Zn, and up to 17% too large at three O. With semicore potentials, which we tried afterwards, its median miss was 18%. We found none at In or H, or in a film.", "series": "Quadrupole couplings: oxygen vacancies in amorphous In–Zn oxide (In:Zn = 1:1)", "cell": {"name": "cell 4, site 161", "atoms_with_no_defect": "In36 Zn36 O90", "side_Å": 12.76, "film's_density_g/cm³": 6.32}, "charge": "0", "metals_about_the_vacant_site_in_the_perfect_film": "InZn3", "atoms_within_4_Å_of_the_defect_or_described_below,_by_their_numbers_in_this_cell,_xyz_in_Å": "the vacant site: 0.00 0.00 0.00; Zn 45: 0.10 -1.07 -1.11; Zn 53: -0.37 -0.80 1.47; Zn 64: 1.24 1.19 -0.09; O 137: 0.49 0.48 -2.29; O 158: -0.34 2.35 -0.29; Zn 54: -1.94 1.78 0.74; O 96: -1.86 0.45 2.08; O 99: 2.05 -1.83 1.15; O 120: -1.68 -1.86 -1.64; In 21: -1.28 1.57 -2.22; O 136: -2.86 1.17 -0.93; O 147: 3.03 0.60 -0.93; O 110: 1.61 -2.40 -1.48; Zn 37: -3.12 -0.77 -0.99; O 72: 2.40 2.31 1.04; O 150: -0.99 -2.95 1.57; In 33: 0.79 -3.40 0.40; O 74: 0.29 -1.21 3.31; In 35: 3.38 -1.53 -0.49", "about_this_form": ["In r²SCAN this form's highest filled level lies over the conduction edge or within 0.3 eV of it, so in a larger cell the band may take its electrons.", "The film doesn't go back once this defect is undone, so its changes include a lasting rearrangement."], "nuclei": [{"nucleus": "¹⁷O of atom 137", "is": "the most changed O within 4 Å", "neighbours_(and_how_many_O_each_metal_has)": "Zn at 1.99 Å (3 O), In at 2.08 Å (5 O), In at 2.11 Å (5 O), Zn at 2.42 Å (4 O)", "from_the_defect_Å": 2.39, "in_the_perfect_film": "Zn at 2.04 Å (5 O), In at 2.06 Å (5 O), In at 2.09 Å (5 O), Zn at 2.10 Å (5 O)", "moved_from_there_Å": 0.43, "in_the_perfect_film_in_r²SCAN": {"C_Q_MHz": 2.99, "η": 0.92}, "C_Q_MHz": {"r²SCAN": 3.33, "LAK": 3.13, "HSE06": 3.44}, "η": {"r²SCAN": 0.36, "LAK": 0.33, "HSE06": 0.36}}, {"nucleus": "⁶⁷Zn of atom 45", "is": "a metal with a share of the trapped electrons", "neighbours": "O at 1.99, 2.01 and 2.05 Å; nearest metal Zn at 2.64 Å", "from_the_defect_Å": 1.55, "in_the_perfect_film": "O at 1.97, 2.02, 2.04, 2.04 and 2.37 Å; nearest metal Zn at 2.89 Å", "moved_from_there_Å": 0.55, "s_electrons_gained_in_r²SCAN": 0.08, "in_the_perfect_film_in_r²SCAN": {"C_Q_MHz": 13.0, "η": 0.34}, "C_Q_MHz": {"r²SCAN": 5.2, "LAK": -4.2, "HSE06": -4.1}, "η": {"r²SCAN": 0.87, "LAK": 0.77, "HSE06": 0.71}}, {"nucleus": "⁶⁷Zn of atom 53", "is": "a metal with a share of the trapped electrons", "neighbours": "O at 2.00, 2.03 and 2.24 Å; nearest metal Zn at 2.64 Å", "from_the_defect_Å": 1.71, "in_the_perfect_film": "O at 1.92, 1.96, 1.97 and 2.12 Å; nearest metal In at 2.96 Å", "moved_from_there_Å": 0.33, "s_electrons_gained_in_r²SCAN": 0.06, "in_the_perfect_film_in_r²SCAN": {"C_Q_MHz": 23.1, "η": 0.73}, "C_Q_MHz": {"r²SCAN": 23.0, "LAK": 24.0, "HSE06": 23.9}, "η": {"r²SCAN": 0.59, "LAK": 0.63, "HSE06": 0.63}}], "other_atoms_within_4_Å": {"columns": "the atom (and its neighbours), its distance from the defect in Å, C_Q in MHz in the perfect film in r²SCAN, the same here in r²SCAN, LAK and HSE06, and η here in r²SCAN", "rows": ["Zn 64 (4 O) 1.72 -23.1 31.0 31.0 30.6 0.46", "O 158 (In2Zn2, was In3Zn) 2.39 3.46 -2.43 -2.21 -2.45 0.44", "Zn 54 (4 O) 2.74 27.0 18.5 18.9 -19.3 1.00", "O 96 (Zn4) 2.82 -2.55 -2.06 -1.93 -2.02 0.66", "O 99 (In3) 2.98 4.69 4.05 3.92 4.45 0.54", "O 120 (InZn3) 3.00 2.97 2.30 2.23 2.40 0.33", "In 21 (5 O) 3.00 201 161 161 169 0.60", "O 136 (InZn3) 3.22 -2.75 -1.61 -1.51 -1.74 0.23", "O 147 (In2Zn2) 3.22 1.87 2.30 2.22 2.48 0.39", "O 110 (In3Zn) 3.24 -1.81 -2.59 -2.42 -2.69 0.77", "Zn 37 (4 O) 3.36 17.8 -17.5 -17.7 -18.3 0.97", "O 72 (In3Zn) 3.49 3.34 -2.08 -1.95 -2.26 0.44", "O 150 (In3Zn) 3.49 2.98 2.82 -2.57 3.01 0.95", "In 33 (5 O) 3.51 -200 182 180 192 0.77", "O 74 (In2Zn2) 3.53 -1.00 1.00 0.98 1.04 0.91", "In 35 (6 O) 3.74 -140 -140 -137 -147 0.85"]}, "run_times": ["r²SCAN ground state, with core levels and field gradients, in VASP, 2 runs (161 to 162 atoms): 439 to 663 s each on 16 vCPUs (Intel Xeon).", "LAK ground state, with core levels and field gradients, in VASP (161 atoms): 755 s on 16 vCPUs (Intel Xeon).", "HSE06 ground state, with core levels and field gradients, in VASP (161 atoms): 1,907 s on 16 vCPUs (Intel Xeon)."]}